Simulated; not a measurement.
{"formula": "C12H9Cl4NO", "space_group": "P-1", "property": "electric field gradients and quadrupole couplings", "method": {"name": "r²SCAN+rVV10", "program": "dft", "known_error": "In our tests on 74 crystals, 83 quadrupole couplings of various elements lay typically 10% from the measured ones, and within 25% four times in five, though small ones can be far off."}, "notes": ["The gradients are for atoms at rest. Vzz is the tensor's principal value of largest size. A coupling is the size of eQVzz/h, for the isotope's tabulated quadrupole moment Q (Stone, IAEA, INDC(NDS)-0833, 2021). A site's number counts its element's sites in the structure's order.", "Our tests had no ²H, and no ¹⁴N in a molecule. Where water or a CH₃, NH₃ or NH₄ group turns, a measured coupling is an average, and can be far smaller.", "The remaining notes are on the crystal's structure and ground state.", "In a crystal of molecules, the gap in r²SCAN+rVV10 was typically 35 to 45% narrower than by G₀W₀ in our tests."], "values": {"sites": {"C1": {"Vzz_1e21_V_per_m2": -3.68, "asymmetry": 0.65}, "C2": {"Vzz_1e21_V_per_m2": 1.93, "asymmetry": 0.34}, "C3": {"Vzz_1e21_V_per_m2": 3.18, "asymmetry": 0.04}, "C4": {"Vzz_1e21_V_per_m2": 3.14, "asymmetry": 0.63}, "C5": {"Vzz_1e21_V_per_m2": 1.67, "asymmetry": 0.16}, "C6": {"Vzz_1e21_V_per_m2": 2.45, "asymmetry": 0.28}, "C7": {"Vzz_1e21_V_per_m2": 2.78, "asymmetry": 0.75}, "C8": {"Vzz_1e21_V_per_m2": 1.77, "asymmetry": 0.3}, "C9": {"Vzz_1e21_V_per_m2": 1.91, "asymmetry": 0.34}, "C10": {"Vzz_1e21_V_per_m2": -2.89, "asymmetry": 0.59}, "C11": {"Vzz_1e21_V_per_m2": 3.12, "asymmetry": 0.45}, "C12": {"Vzz_1e21_V_per_m2": -2.81, "asymmetry": 0.01}, "H1": {"Vzz_1e21_V_per_m2": 2.87, "asymmetry": 0.06, "isotope": "2H", "quadrupole_coupling_size_MHz": 0.198, "highest_NQR_line_MHz": 0.152}, "H2": {"Vzz_1e21_V_per_m2": 2.84, "asymmetry": 0.08, "isotope": "2H", "quadrupole_coupling_size_MHz": 0.197, "highest_NQR_line_MHz": 0.151}, "H3": {"Vzz_1e21_V_per_m2": 2.85, "asymmetry": 0.09, "isotope": "2H", "quadrupole_coupling_size_MHz": 0.197, "highest_NQR_line_MHz": 0.152}, "H4": {"Vzz_1e21_V_per_m2": 2.89, "asymmetry": 0.08, "isotope": "2H", "quadrupole_coupling_size_MHz": 0.2, "highest_NQR_line_MHz": 0.154}, "H5": {"Vzz_1e21_V_per_m2": 2.85, "asymmetry": 0.09, "isotope": "2H", "quadrupole_coupling_size_MHz": 0.197, "highest_NQR_line_MHz": 0.152}, "H6": {"Vzz_1e21_V_per_m2": 2.87, "asymmetry": 0.09, "isotope": "2H", "quadrupole_coupling_size_MHz": 0.198, "highest_NQR_line_MHz": 0.153}, "H7": {"Vzz_1e21_V_per_m2": 3.54, "asymmetry": 0.14, "isotope": "2H", "quadrupole_coupling_size_MHz": 0.245, "highest_NQR_line_MHz": 0.192}, "H8": {"Vzz_1e21_V_per_m2": 2.17, "asymmetry": 0.2, "isotope": "2H", "quadrupole_coupling_size_MHz": 0.15, "highest_NQR_line_MHz": 0.12}, "H9": {"Vzz_1e21_V_per_m2": 3.23, "asymmetry": 0.14, "isotope": "2H", "quadrupole_coupling_size_MHz": 0.223, "highest_NQR_line_MHz": 0.175}, "O": {"Vzz_1e21_V_per_m2": 14.8, "asymmetry": 0.53, "isotope": "17O", "quadrupole_coupling_size_MHz": 9.17, "highest_NQR_line_MHz": 2.62}, "N": {"Vzz_1e21_V_per_m2": -7.32, "asymmetry": 0.35, "isotope": "14N", "quadrupole_coupling_size_MHz": 3.62, "highest_NQR_line_MHz": 3.03}, "Cl1": {"Vzz_1e21_V_per_m2": 36.1, "asymmetry": 0.13, "Vzz_axis": "towards a neighbouring C", "isotope": "35Cl", "quadrupole_coupling_size_MHz": 71.3, "highest_NQR_line_MHz": 35.8}, "Cl2": {"Vzz_1e21_V_per_m2": 34.6, "asymmetry": 0.13, "Vzz_axis": "towards a neighbouring C", "isotope": "35Cl", "quadrupole_coupling_size_MHz": 68.3, "highest_NQR_line_MHz": 34.3}, "Cl3": {"Vzz_1e21_V_per_m2": 36.6, "asymmetry": 0.18, "Vzz_axis": "towards a neighbouring C", "isotope": "35Cl", "quadrupole_coupling_size_MHz": 72.4, "highest_NQR_line_MHz": 36.4}, "Cl4": {"Vzz_1e21_V_per_m2": 36.4, "asymmetry": 0.17, "Vzz_axis": "towards a neighbouring C", "isotope": "35Cl", "quadrupole_coupling_size_MHz": 71.9, "highest_NQR_line_MHz": 36.1}}}, "structure": {"cell": {"a": 7.089, "b": 9.268, "c": 10.701, "alpha": 98.82, "beta": 107.71, "gamma": 102.66}, "sites": [["C", "2i", 0.029, 0.1329, 0.3996], ["C", "2i", 0.0727, 0.2555, 0.5065], ["C", "2i", 0.0828, 0.6766, 0.4906], ["C", "2i", 0.1561, 0.352, 0.9932], ["C", "2i", 0.1607, 0.9209, 0.7041], ["C", "2i", 0.1756, 0.3966, 0.8787], ["C", "2i", 0.2346, 0.4578, 0.1173], ["C", "2i", 0.274, 0.5461, 0.8867], ["C", "2i", 0.2748, 0.7276, 0.5926], ["C", "2i", 0.3138, 0.8493, 0.7004], ["C", "2i", 0.3287, 0.6092, 0.1243], ["C", "2i", 0.3526, 0.6546, 0.0094], ["H", "2i", 0.0542, 0.5821, 0.4075], ["H", "2i", 0.1124, 0.3125, 0.7834], ["H", "2i", 0.1902, 1.0161, 0.7868], ["H", "2i", 0.2233, 0.295, 0.5852], ["H", "2i", 0.2889, 0.5805, 0.7969], ["H", "2i", 0.3951, 0.674, 0.5887], ["H", "2i", 0.3815, 0.1321, 0.2157], ["H", "2i", 0.4674, 0.8221, 0.9367], ["H", "2i", 0.4555, -0.008, 0.1452], ["O", "2i", 0.4514, 0.8001, 0.0238], ["N", "2i", 0.5019, 0.8948, 0.8101], ["Cl", "2i", 0.0319, 0.165, 0.9801], ["Cl", "2i", 0.2199, 0.0437, 0.3951], ["Cl", "2i", 0.218, 0.4014, 0.2604], ["Cl", "2i", 0.4194, 0.7442, 0.2742]], "relaxed_in": "r²SCAN+rVV10", "starting_structure": "a measured one from the Crystallography Open Database"}, "ground_state": {"method": "r²SCAN+rVV10", "program": "dft", "energy_above_hull_meV_per_atom": 263, "magnetic_order": "none"}, "notes_on_the_results": {"notes": ["By Löwdin's projections, Cl1's p orbital along the axis of Vzz holds 1.26 electrons, and the two across it 1.94 each on average; Cl3's p orbital along the axis of Vzz holds 1.25 electrons, and the two across it 1.93 each on average; Cl4's p orbital along the axis of Vzz holds 1.25 electrons, and the two across it 1.93 each on average. These counts move charge from anions to cations, so they compare only between sites with like neighbours, and to about 0.03 electron. In our tests such counts followed large changes of a gradient, but not always those of about 10%."]}, "run_times": {"this_property": ["r²SCAN+rVV10 single point with electric field gradients (54 atoms, 60 k-points): 24 s on 16 vCPUs (Intel Xeon).", "r²SCAN+rVV10 single point (54 atoms, 60 k-points): 43 s on 16 vCPUs (Intel Xeon).", "Together these used 18 vCPU-minutes."]}}